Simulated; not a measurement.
{"formula": "Ba6BiSb2As", "space_group": "P2_1/c", "property": "band gap", "method": {"name": "HSE06, without phonons or spin–orbit coupling, but for the values that name the coupling", "program": "dft", "known_error": "In our tests on 56 compounds of Tl, Pb or Bi, HSE06 without spin–orbit coupling missed the measured gap by 0.5 eV on average, and was usually too wide."}, "notes": ["The change that spin–orbit coupling makes to the gap is from HSE06 made self-consistent with it.", "In our tests on 16 gaps under 4 eV, HSE06 with the coupling was 0.2 eV narrower than measured on average, and it can be 1 eV narrower in an ionic crystal."], "structure": {"cell": {"a": 8.479, "b": 9.132, "c": 14.574, "beta": 125.24}, "sites": [["Ba", "4e", 0.1235, 0.1783, 0.4311], ["Ba", "4e", 0.2503, 0.6949, 0.4245], ["Ba", "4e", 0.4116, 0.0799, 0.2588], ["Bi", "2a", 0, 0, 0], ["Sb", "4e", 0.2195, 0.0818, 0.748], ["As", "2d", 0.5, 0, 0.5]], "relaxed_in": "r²SCAN+rVV10", "starting_structure": "a calculated one from the Alexandria database"}, "values": {"band_gap_eV": 1.19, "gap_type": "direct", "valence_top_at": "Γ", "conduction_bottom_at": "Γ", "least_direct_gap_eV": 1.19, "band_gap_with_spin_orbit_eV": 0.92, "gap_type_with_spin_orbit": "indirect", "least_direct_gap_with_spin_orbit_eV": 0.97}, "ground_state": {"method": "r²SCAN+rVV10", "program": "dft", "energy_above_hull_meV_per_atom": 78, "band_gap_eV": 0.97, "band_gap_with_spin_orbit_eV": 0.74, "magnetic_order": "none"}, "notes_on_the_results": {"notes": ["The coupling changes the ground state's gap by at most a third, and on average narrows its direct gaps by under a third of the least one, so the bands are taken not to be inverted by it."]}, "run_times": {"this_property": ["HSE06 single point with band energies, 2 runs (20 atoms): 43 s (8 k-points, bands at 6 k-points) and 52 s (12 k-points, bands at 8 k-points) on 32 vCPUs (AMD EPYC).", "HSE06+SOC single point with band energies (20 atoms, 12 k-points, bands at 1 k-point): 3.5 min on 32 vCPUs (Intel Xeon).", "Together these used 2.7 vCPU-hours."]}}